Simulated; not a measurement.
{"formula": "CsAgHfBr6", "space_group": "P-31c", "property": "Bader charges", "method": {"name": "r²SCAN+rVV10, with Bader's analysis of the density", "program": "our DFT code", "known_error": "In our tests on over 100 crystals, our DFT code's and VASP's mean charges of an element differed by 0.01 e in the median, and by about 0.3 e at most, in perchlorates, where our DFT code's match a calculation with all the electrons."}, "notes": ["A Bader charge is not an oxidation state: in a salt it's usually smaller, and in an alloy it also counts how the atoms share the space.", "Our own script averages the atoms' charges, and gives any maximum of the density on a bond between two like atoms of a non-metal or metalloid to those atoms.", "The values leave out spin–orbit coupling.", "The remaining notes are on the crystal's structure and ground state.", "r²SCAN+rVV10 puts Cu's and Ag's filled d levels too high, so such a compound's gap is typically 1 to 2 eV too narrow, and can close."], "structure": {"cell": {"a": 7.084, "c": 15.941}, "sites": [["Cs", "2b", 0, 0, 0], ["Ag", "2c", "1/3", "2/3", 0.25], ["Hf", "2d", "2/3", "1/3", 0.25], ["Br", "12i", 0.0255, 0.376, 0.654]], "relaxed_in": "r²SCAN+rVV10", "starting_structure": "a calculated one from the Alexandria database"}, "values": {"mean_charges_e": {"Cs": 0.88, "Ag": 0.55, "Hf": 2.34, "Br": -0.63}, "mean_basin_volumes_Å3": {"Cs": 39.6, "Ag": 20.1, "Hf": 12.5, "Br": 38.9}}, "ground_state": {"method": "r²SCAN+rVV10", "program": "our DFT code", "energy_above_hull_meV_per_atom": 74, "magnetic_order": "none"}, "notes_on_the_results": {"notes": ["The basins leave out 12% of the cell, where the density is under 0.001 electrons per bohr³."]}, "run_times": {"this_property": ["Our DFT code, r²SCAN+rVV10 single point with Bader charges (18 atoms, 75 k-points): 19 s on 16 vCPUs (Intel Xeon)."]}}